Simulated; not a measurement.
{"formula": "BaMg2MnTe4", "space_group": "Cmcm", "property": "refractive index and optical absorption", "method": {"name": "r²SCAN+rVV10 by independent particles, moved to HSE06's gap, without excitons, local fields, phonons or spin–orbit coupling", "program": "dft", "known_error": "We have no test on magnets, and in our tests on 54 other crystals with direct gaps over 1.2 eV, it missed the refractive index measured below the gap by 3% on average."}, "notes": ["In a magnet one shift for all transitions is crude, and those within an ion's own shell, which colour many such crystals, are missing. Its magnetic order, with its orbitals, has less symmetry than the given structure, and so adds to any difference between polarisations. Domains, or warmth, would average that part out. If p, d or f levels of Te form a band edge, spin–orbit coupling mixes them, which can brighten a weak or forbidden transition, though not one that parity forbids, and can shrink the spread between polarisations.", "Spin–orbit coupling, which is left out, narrows the band gap by an estimated 0.14 eV, and may move the onsets by as much.", "The onsets share the error of HSE06's gap. In our tests on eight chalcogenides of divalent manganese, HSE06 missed the measured gap by 0.3 eV on average, and was about 1 eV too narrow in the one oxide.", "The remaining notes are on the crystal's structure and ground state.", "Without a U, the gap in r²SCAN+rVV10 of a compound with moments on an open d shell can be several times too narrow.", "With spin–orbit coupling a gap in r²SCAN+rVV10 is usually too narrow, so it needn't be nearer the real one than the gap without.", "r²SCAN+rVV10 can choose the wrong magnetic order, or give one to a crystal that really has none."], "caution": "Some of these results are doubtful; see the notes after them.", "structure": {"cell": {"a": 4.391, "b": 14.716, "c": 15.011}, "sites": [["Ba", "4c", 0, 0.1247, 0.25], ["Mg", "8f", 0, 0.3755, 0.055], ["Mn", "4c", 0, 0.8434, 0.25], ["Te", "4a", 0, 0, 0], ["Te", "4c", 0, 0.446, 0.25], ["Te", "8f", 0, 0.262, 0.6071]], "relaxed_in": "r²SCAN+rVV10", "starting_structure": "a calculated one from the Alexandria database"}, "values": {"refractive_index_at_long_wavelengths": 2.75, "electronic_permittivity": 7.57, "refractive_index_at_589_nm": 3.19, "refractive_index_at_589_nm_by_polarisation": {"along a": 3.18, "along b": 3.15, "along c": 3.23}, "birefringence_at_long_wavelengths": 0.055, "birefringence_at_589_nm": 0.087, "abbe_number": null, "onset_of_direct_absorption_at_1_per_μm_eV": 2.13, "onset_above_band_gap_eV": 0.34, "onset_of_direct_absorption_at_10_per_μm_eV": 2.6, "direct_absorption_at_589_nm_per_μm": 0.9, "efficiency_of_an_ideal_solar_cell_0.5_μm_thick_by_direct_absorption_percent": 18.3}, "ground_state": {"method": "r²SCAN+rVV10", "program": "dft", "energy_above_hull_meV_per_atom": 84, "magnetic_order": "antiferromagnetic"}, "notes_on_the_results": {"notes": ["Every transition is moved up by 0.24 eV, which makes the least direct gap 1.79 eV, as in HSE06. That is also its band gap.", "The transition across r²SCAN+rVV10's least direct gap is forbidden or nearly so: its Kane energy 2|p|²/m is under 0.01 eV. The first transition at that point whose mean Kane energy is 1 eV or more lies 0.52 eV higher.", "Direct absorption that is under 1 per μm, but can still matter in a thick piece, begins at the least direct gap of 1.79 eV.", "Some polarisation reaches 1 per μm at 2.00 eV, and at 2.21 eV all of them do, a spread of 0.22 eV. By axis, it is first reached at 2.18 eV along a, 2.19 eV along b and 2.00 eV along c. In between, the strongest absorption falls back to 1.8 per μm, at 2.21 eV.", "Up to 9 eV, the mean ε₂, smoothed by 0.1 eV, has a peak of 11 at 4.9 eV.", "Light of 589 nm lies above the direct gap, so the index there is the real part of a complex one, which we haven't tested and which can change fast with the wavelength. The mean index rises by 0.4883 from 656 to 486 nm, for an Abbe number of 4.5, which doesn't count, since the crystal absorbs at or near those wavelengths.", "Sunlight (AM1.5G) offers 19.9 mA/cm² above the band gap of 1.79 eV, of which a film 500 nm thick on a mirror, with no reflection at its front, absorbs 13.4. With only the radiative loss of a perfect absorber with that gap, a film's efficiency would be 18.3%.", "The order of its spins splits polarisations that the given structure makes alike, so the spread of the onsets is unsure, and the birefringence may owe something to that order.", "The remaining notes are on the crystal's structure and ground state.", "The ground state's band edges weren't searched for again with spin–orbit coupling, so its gap with that may be too wide."]}, "run_times": {"this_property": ["HSE06 single point with band energies (32 atoms, 6 k-points, bands at 7 k-points, spin-polarised): 73 s on 32 vCPUs (AMD EPYC).", "PBEsol+U single point (32 atoms, 4 k-points, spin-polarised): 16 s on 4 vCPUs (AMD EPYC).", "HSE06 single point (32 atoms, 6 k-points, spin-polarised): 36 s on 32 vCPUs (AMD EPYC).", "r²SCAN+rVV10 single point with independent-particle optics (32 atoms, 48 k-points, 24-point k-mesh for the optics, 427 bands, k·p interpolation between the k-points, spin-polarised): 4.3 min on 16 vCPUs (AMD EPYC).", "r²SCAN+rVV10 single point with independent-particle optics (32 atoms, 48 k-points, 1 k-point for the optics, 100 empty bands, spin-polarised): 1.9 min on 16 vCPUs (AMD EPYC).", "Together these used 2.6 vCPU-hours."]}}